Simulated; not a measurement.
{"formula": "Ba4Ta2O9", "space_group": "P6_3/m", "property": "core-level shift in X-ray photoemission", "of": {"line": "O 1s", "reference": "IrO₂, in space group 136"}, "method": {"name": "r²SCAN without spin–orbit coupling, with a core electron taken out of one atom in a supercell of 90 atoms, and the valence electrons relaxed (ΔSCF). Our own script subtracts the reference crystal's result", "program": "VASP 6.6.1, with our DFT code and pydefect 0.10.1 for a charged supercell's images", "known_error": "In our tests on 16 lines of oxides with a gap, 11 shifts were 0.4 to 1.5 eV above the measured ones, by 1.1 on average, and the others, which were Ti's and those of the narrow-gap Bi₂O₂Se, were up to 0.8 below them."}, "notes": ["The hole leaves the supercell charged. The screening part includes a correction of +0.42 eV for its periodic images, with the electrons' permittivity of 3.4 to 3.8 that our DFT code gives in r²SCAN.", "Counted from the valence band's top, as the known error's measurements of such crystals are too, a shift tells as much of that top as of the atom's charge. Counted from the Fermi level, as most spectra are, the line would lie higher by up to that top's real distance from the conduction band. The top is r²SCAN's, whose error differs between kinds of state, so a small shift between two crystals with unlike tops may be the functional's.", "The sites of O are numbered as the structure lists them, and a value without a site is the mean over its atoms.", "A positive shift is a higher binding energy than the reference's. The initial-state part is from the level's depth in the ground state, and the screening part is positive where the hole is screened less well than in the reference. Satellites, vibrations and surfaces are left out.", "The level's depth is from the crystal's own cell, and the screening part from two runs of the supercell with the same settings, with the hole and without. There the hole's atom is a species of its own, and the others may have softer PAW files.", "The reference was calculated at its measured structure.", "The remaining notes are on the crystal's structure and ground state.", "In a wide-gap oxide of Ti, V, Nb, Ta, Mo or W, the gap in r²SCAN is typically 0 to 15% below the measured edge of absorption, by our tests."], "structure": {"cell": {"a": 6.095, "c": 16.527}, "sites": [["Ba", "2a", 0, 0, 0.25], ["Ba", "2b", 0, 0, 0], ["Ba", "4f", "1/3", "2/3", 0.1336], ["Ta", "4f", "1/3", "2/3", 0.6596], ["O", "6h", 0.4739, 0.046, 0.25], ["O", "12i", 0.1089, 0.3562, 0.6084]], "relaxed_in": "r²SCAN", "starting_structure": "a calculated one from the Materials Project"}, "values": {"binding_energy_from_the_valence_band_top_eV": 527.67, "binding_energy_shift_eV": -2.33, "initial_state_part_eV": -3.86, "screening_part_eV": 1.53, "binding_energy_from_the_valence_band_top_by_site_eV": {"O1": 527.55, "O2": 527.73}, "binding_energy_shift_by_site_eV": {"O1": -2.45, "O2": -2.27}, "initial_state_part_by_site_eV": {"O1": -3.98, "O2": -3.8}, "screening_part_by_site_eV": {"O1": 1.53, "O2": 1.53}, "counted_from": "the valence band's top", "reference_counted_from": "the Fermi level"}, "ground_state": {"method": "r²SCAN", "program": "our DFT code", "energy_above_hull_meV_per_atom": 0, "magnetic_order": "none"}, "run_times": {"this_property": ["Our DFT code, r²SCAN DFPT permittivity and Born charges with their ground state (30 atoms, 32 k-points, 32-point k-mesh for the density and further k-points of its own for the field's response): 15 s on 16 vCPUs (AMD EPYC).", "pydefect, image-charge correction: 2 s on 4 vCPUs (AMD EPYC).", "Its runs, timed or not, include those on its reference."]}}